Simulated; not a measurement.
{"series": "the reactions of one O vacancy (at O154, a vacancy of O) in a stack of Al₂O₃ on GaN(0001), by the reagent", "what_changes": "the reagent", "about": "These values are gathered from the members' own records, and the series may have further members that aren't given here. A pair of members is compared in the methods that have both. The methods disagree on it if two put it in opposite orders, each by more than any stated margin, and it's otherwise too close to tell if one is within that margin. Signs are counted likewise. A percentage is null where the mean size is within the margin. Agreement between methods doesn't show that they're right.", "quantities": [{"quantity": "the barrier from the start, in eV", "methods_and_checks": [{"for": ["H that leaves", "a proton that strips its H"], "about": "Plane-wave PAW DFT, with waves that fade out about a cutoff of 510 eV and end at 561, the one k-point (¼, ¼, ¼) and 0.01 eV of Gaussian smearing. A learned potential proposed each route, and r²SCAN and HSE06 each relaxed its ends and its elastic band, unless a member's note says otherwise. The other hybrids are single points on HSE06's path, and the other functionals on r²SCAN's. Each member has its own lowest route, so the partner atoms can differ, as well as what the series changes. A route has a start and an end. Each is this route's own local minimum, with the reactants or the products side by side, and their lowest form can lie well under it. Against 10 measured activation energies of H₂'s reaction with dangling bonds and of the H's loss, with zero-point terms, HSE06 was 0.35 eV off on average (16% of their size). That missed our marks, but beat predicting no change between like cases. The others' mean misses were: HISS 0.36 eV (17%), r²SCAN 0.39 eV (18%). At the Si and Ge of a channel, its barriers counted from H₂ in the gas were on average 0.33 eV too low (21%), and its energies to free an H atom 0.48 eV too high (18%). Some of the measured barriers count from H₂ dissolved in the oxide, which could move that first error by 0.1 eV (6%) either way. Those are all in Si, SiGe, SiC or SiO₂, and no other material's, passivant's or step's energy was checked. On Al₂O₃ on GaN(0001): The disorder of so small a cell leaves a built-in field of about 0.9 V/nm in the film, in HSE06, which shifts its levels with depth. The Al₂O₃ has partly ordered, following the crystal, with its O in five planes, so it is no true glass, though its band edges are taken as the glass's."}, {"for": ["H₂"], "about": "Plane-wave PAW DFT, with waves that fade out about a cutoff of 510 eV and end at 561, the one k-point (¼, ¼, ¼) and 0.01 eV of Gaussian smearing. A learned potential proposed each route, and r²SCAN and HSE06 each relaxed its ends and its elastic band, unless a member's note says otherwise. The other hybrids are single points on HSE06's path, and the other functionals on r²SCAN's. Each member has its own lowest route, so the partner atoms can differ, as well as what the series changes. A route has a start and an end. Each is this route's own local minimum, with the reactants or the products side by side, and their lowest form can lie well under it. A site alone was relaxed once from the clean stack's structure, with no search for lower forms. Against 10 measured activation energies of H₂'s reaction with dangling bonds and of the H's loss, with zero-point terms, HSE06 was 0.35 eV off on average (16% of their size). That missed our marks, but beat predicting no change between like cases. The others' mean misses were: HISS 0.36 eV (17%), r²SCAN 0.39 eV (18%). At the Si and Ge of a channel, its barriers counted from H₂ in the gas were on average 0.33 eV too low (21%), and its energies to free an H atom 0.48 eV too high (18%). Some of the measured barriers count from H₂ dissolved in the oxide, which could move that first error by 0.1 eV (6%) either way. Those are all in Si, SiGe, SiC or SiO₂, and no other material's, passivant's or step's energy was checked. On Al₂O₃ on GaN(0001): The disorder of so small a cell leaves a built-in field of about 0.9 V/nm in the film, in HSE06, which shifts its levels with depth. The Al₂O₃ has partly ordered, following the crystal, with its O in five planes, so it is no true glass, though its band edges are taken as the glass's."}], "members": [{"member": "H that leaves", "note": "The step is H in the O vacancy → the vacancy + H on a nearby anion, in a cell of charge +1.", "HSE06": 1.9, "HISS": 2.17, "r²SCAN": 1.89}, {"member": "H₂", "note": "The step is the O vacancy + H₂ → 2 H on its cations. The two paths differ in whether O267–Al275 changes, so some of the functionals' spread may come from that.", "HSE06": 0.4, "HISS": 0.43, "r²SCAN": 0.4, "r²SCAN+rVV10": 0.41, "RPBE": 0.44}, {"member": "a proton that strips its H", "note": "The step is H in the O vacancy + H on a nearby anion → the vacancy + H₂, in a cell of charge +2.", "HSE06": 0.64, "HISS": 0.73, "r²SCAN": 0.55}], "agreement": {"margin": 0.05, "all methods": {"on_each_member's_sign": {"agree": 3, "disagree": 0}, "on_each_pair's_order": {"agree": 3, "disagree": 0}}, "HISS against HSE06": {"on_each_member's_sign": {"agree": 3, "disagree": 0}, "on_each_pair's_order": {"agree": 3, "disagree": 0}, "mean_difference": 0.13, "mean_absolute_difference_as_percent_of_the_mean_size": 13.3, "mean_absolute_difference_in_changes_between_members_as_percent_of_their_mean_size": 16.0}, "r²SCAN against HSE06": {"on_each_member's_sign": {"agree": 3, "disagree": 0}, "on_each_pair's_order": {"agree": 3, "disagree": 0}, "mean_difference": -0.0333, "mean_absolute_difference_as_percent_of_the_mean_size": 3.4, "mean_absolute_difference_in_changes_between_members_as_percent_of_their_mean_size": 6.0}}}, {"quantity": "the reverse barrier, in eV", "methods_and_checks": [{"for": ["H that leaves", "a proton that strips its H"], "about": "Plane-wave PAW DFT, with waves that fade out about a cutoff of 510 eV and end at 561, the one k-point (¼, ¼, ¼) and 0.01 eV of Gaussian smearing. A learned potential proposed each route, and r²SCAN and HSE06 each relaxed its ends and its elastic band, unless a member's note says otherwise. The other hybrids are single points on HSE06's path, and the other functionals on r²SCAN's. Each member has its own lowest route, so the partner atoms can differ, as well as what the series changes. A route has a start and an end. Each is this route's own local minimum, with the reactants or the products side by side, and their lowest form can lie well under it. Against 10 measured activation energies of H₂'s reaction with dangling bonds and of the H's loss, with zero-point terms, HSE06 was 0.35 eV off on average (16% of their size). That missed our marks, but beat predicting no change between like cases. The others' mean misses were: HISS 0.36 eV (17%), r²SCAN 0.39 eV (18%). At the Si and Ge of a channel, its barriers counted from H₂ in the gas were on average 0.33 eV too low (21%), and its energies to free an H atom 0.48 eV too high (18%). Some of the measured barriers count from H₂ dissolved in the oxide, which could move that first error by 0.1 eV (6%) either way. Those are all in Si, SiGe, SiC or SiO₂, and no other material's, passivant's or step's energy was checked. On Al₂O₃ on GaN(0001): The disorder of so small a cell leaves a built-in field of about 0.9 V/nm in the film, in HSE06, which shifts its levels with depth. The Al₂O₃ has partly ordered, following the crystal, with its O in five planes, so it is no true glass, though its band edges are taken as the glass's."}, {"for": ["H₂"], "about": "Plane-wave PAW DFT, with waves that fade out about a cutoff of 510 eV and end at 561, the one k-point (¼, ¼, ¼) and 0.01 eV of Gaussian smearing. A learned potential proposed each route, and r²SCAN and HSE06 each relaxed its ends and its elastic band, unless a member's note says otherwise. The other hybrids are single points on HSE06's path, and the other functionals on r²SCAN's. Each member has its own lowest route, so the partner atoms can differ, as well as what the series changes. A route has a start and an end. Each is this route's own local minimum, with the reactants or the products side by side, and their lowest form can lie well under it. A site alone was relaxed once from the clean stack's structure, with no search for lower forms. Against 10 measured activation energies of H₂'s reaction with dangling bonds and of the H's loss, with zero-point terms, HSE06 was 0.35 eV off on average (16% of their size). That missed our marks, but beat predicting no change between like cases. The others' mean misses were: HISS 0.36 eV (17%), r²SCAN 0.39 eV (18%). At the Si and Ge of a channel, its barriers counted from H₂ in the gas were on average 0.33 eV too low (21%), and its energies to free an H atom 0.48 eV too high (18%). Some of the measured barriers count from H₂ dissolved in the oxide, which could move that first error by 0.1 eV (6%) either way. Those are all in Si, SiGe, SiC or SiO₂, and no other material's, passivant's or step's energy was checked. On Al₂O₃ on GaN(0001): The disorder of so small a cell leaves a built-in field of about 0.9 V/nm in the film, in HSE06, which shifts its levels with depth. The Al₂O₃ has partly ordered, following the crystal, with its O in five planes, so it is no true glass, though its band edges are taken as the glass's."}], "members": [{"member": "H that leaves", "note": "The step is H in the O vacancy → the vacancy + H on a nearby anion, in a cell of charge +1.", "HSE06": 0.69, "HISS": 0.76, "r²SCAN": 0.62}, {"member": "H₂", "note": "The step is the O vacancy + H₂ → 2 H on its cations. The two paths differ in whether O267–Al275 changes, so some of the functionals' spread may come from that.", "HSE06": 1.92, "HISS": 2.21, "r²SCAN": 1.83, "r²SCAN+rVV10": 1.77, "RPBE": 1.43}, {"member": "a proton that strips its H", "note": "The step is H in the O vacancy + H on a nearby anion → the vacancy + H₂, in a cell of charge +2.", "HSE06": 0.38, "HISS": 0.41, "r²SCAN": 0.37}], "agreement": {"margin": 0.05, "all methods": {"on_each_member's_sign": {"agree": 3, "disagree": 0}, "on_each_pair's_order": {"agree": 3, "disagree": 0}}, "HISS against HSE06": {"on_each_member's_sign": {"agree": 3, "disagree": 0}, "on_each_pair's_order": {"agree": 3, "disagree": 0}, "mean_difference": 0.13, "mean_absolute_difference_as_percent_of_the_mean_size": 13.0, "mean_absolute_difference_in_changes_between_members_as_percent_of_their_mean_size": 16.9}, "r²SCAN against HSE06": {"on_each_member's_sign": {"agree": 3, "disagree": 0}, "on_each_pair's_order": {"agree": 3, "disagree": 0}, "mean_difference": -0.0567, "mean_absolute_difference_as_percent_of_the_mean_size": 5.7, "mean_absolute_difference_in_changes_between_members_as_percent_of_their_mean_size": 5.2}}}, {"quantity": "the reaction energy, in eV", "methods_and_checks": [{"for": ["H that leaves", "a proton that strips its H"], "about": "Plane-wave PAW DFT, with waves that fade out about a cutoff of 510 eV and end at 561, the one k-point (¼, ¼, ¼) and 0.01 eV of Gaussian smearing. A learned potential proposed each route, and r²SCAN and HSE06 each relaxed its ends and its elastic band, unless a member's note says otherwise. The other hybrids are single points on HSE06's path, and the other functionals on r²SCAN's. Each member has its own lowest route, so the partner atoms can differ, as well as what the series changes. A route has a start and an end. Each is this route's own local minimum, with the reactants or the products side by side, and their lowest form can lie well under it. Against 10 measured activation energies of H₂'s reaction with dangling bonds and of the H's loss, with zero-point terms, HSE06 was 0.35 eV off on average (16% of their size). That missed our marks, but beat predicting no change between like cases. The others' mean misses were: HISS 0.36 eV (17%), r²SCAN 0.39 eV (18%). At the Si and Ge of a channel, its barriers counted from H₂ in the gas were on average 0.33 eV too low (21%), and its energies to free an H atom 0.48 eV too high (18%). Some of the measured barriers count from H₂ dissolved in the oxide, which could move that first error by 0.1 eV (6%) either way. Those are all in Si, SiGe, SiC or SiO₂, and no other material's, passivant's or step's energy was checked. On Al₂O₃ on GaN(0001): The disorder of so small a cell leaves a built-in field of about 0.9 V/nm in the film, in HSE06, which shifts its levels with depth. The Al₂O₃ has partly ordered, following the crystal, with its O in five planes, so it is no true glass, though its band edges are taken as the glass's."}, {"for": ["H₂"], "about": "Plane-wave PAW DFT, with waves that fade out about a cutoff of 510 eV and end at 561, the one k-point (¼, ¼, ¼) and 0.01 eV of Gaussian smearing. A learned potential proposed each route, and r²SCAN and HSE06 each relaxed its ends and its elastic band, unless a member's note says otherwise. The other hybrids are single points on HSE06's path, and the other functionals on r²SCAN's. Each member has its own lowest route, so the partner atoms can differ, as well as what the series changes. A route has a start and an end. Each is this route's own local minimum, with the reactants or the products side by side, and their lowest form can lie well under it. A site alone was relaxed once from the clean stack's structure, with no search for lower forms. Against 10 measured activation energies of H₂'s reaction with dangling bonds and of the H's loss, with zero-point terms, HSE06 was 0.35 eV off on average (16% of their size). That missed our marks, but beat predicting no change between like cases. The others' mean misses were: HISS 0.36 eV (17%), r²SCAN 0.39 eV (18%). At the Si and Ge of a channel, its barriers counted from H₂ in the gas were on average 0.33 eV too low (21%), and its energies to free an H atom 0.48 eV too high (18%). Some of the measured barriers count from H₂ dissolved in the oxide, which could move that first error by 0.1 eV (6%) either way. Those are all in Si, SiGe, SiC or SiO₂, and no other material's, passivant's or step's energy was checked. On Al₂O₃ on GaN(0001): The disorder of so small a cell leaves a built-in field of about 0.9 V/nm in the film, in HSE06, which shifts its levels with depth. The Al₂O₃ has partly ordered, following the crystal, with its O in five planes, so it is no true glass, though its band edges are taken as the glass's."}], "members": [{"member": "H that leaves", "note": "The step is H in the O vacancy → the vacancy + H on a nearby anion, in a cell of charge +1.", "HSE06": 1.2, "HISS": 1.41, "r²SCAN": 1.26}, {"member": "H₂", "note": "The step is the O vacancy + H₂ → 2 H on its cations. The two paths differ in whether O267–Al275 changes, so some of the functionals' spread may come from that.", "HSE06": -1.51, "HISS": -1.78, "r²SCAN": -1.43, "r²SCAN+rVV10": -1.36, "RPBE": -0.99}, {"member": "a proton that strips its H", "note": "The step is H in the O vacancy + H on a nearby anion → the vacancy + H₂, in a cell of charge +2.", "HSE06": 0.27, "HISS": 0.32, "r²SCAN": 0.18}], "agreement": {"margin": 0.05, "all methods": {"on_each_member's_sign": {"agree": 3, "disagree": 0}, "on_each_pair's_order": {"agree": 3, "disagree": 0}}, "HISS against HSE06": {"on_each_member's_sign": {"agree": 3, "disagree": 0}, "on_each_pair's_order": {"agree": 3, "disagree": 0}, "mean_difference": -0.00333, "mean_absolute_difference_as_percent_of_the_mean_size": 17.8, "mean_absolute_difference_in_changes_between_members_as_percent_of_their_mean_size": 17.7}, "r²SCAN against HSE06": {"on_each_member's_sign": {"agree": 3, "disagree": 0}, "on_each_pair's_order": {"agree": 3, "disagree": 0}, "mean_difference": 0.0167, "mean_absolute_difference_as_percent_of_the_mean_size": 7.7, "mean_absolute_difference_in_changes_between_members_as_percent_of_their_mean_size": 6.3}}}]}